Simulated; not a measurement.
{"formula": "MnAmTeO6", "space_group": "C2/c", "property": "magnetic ground state among collinear orders", "method": {"name": "r²SCAN+U (U = 1.7 eV on Mn)", "program": "dft", "known_error": "On oxides and halides with a U in our tests, it told rightly whether a magnet has a net moment or is an antiferromagnet in 158 of 184, missed measured ordered moments by 0.3 μB on average, and gave an order to 10 of 11 that really have none."}, "notes": ["The moments are spins alone, and a site's is that within a sphere whose radius is about 0.4 of its atom's shortest bond.", "The values with spin–orbit coupling rest on a further run, with no atom moved and the spins started along c. All the others leave it out.", "Nearly all the compounds of Am from which the hull is built are copies of like elements' compounds, so a missing competing phase is likelier than usual.", "A partly filled 5f shell has several states in r²SCAN, and a calculation can end in one that is up to 0.1 eV per atom above the lowest, with another gap and another ranking of the magnetic orders. In our tests against measurement, r²SCAN bound trivalent americium too weakly, by about 0.8 eV for each Am atom, and tetravalent by 0.4. So it can make americium divalent where it really isn't.", "The moments on americium are the spins alone, without the orbital moment. In trivalent americium, the usual kind, the orbital moment cancels the spin, so americium may really have no moment.", "r²SCAN puts the filled 5f levels of americium too high and the empty ones too low, so the real gap may be much wider than r²SCAN's, as it was by 1.5 to 2 eV in our tests of three dioxides.", "The ground state's two gaps alone don't show whether spin–orbit coupling has inverted the bands.", "With spin–orbit coupling a gap in r²SCAN+U is usually too narrow, unless the bands are inverted, so it needn't be nearer the real one than the gap without.", "With a U, an order of the d orbitals can distort a crystal far more than it really does."], "caution": "Some of these results are doubtful; see the notes after them.", "values": {"magnetic_order": "ferromagnetic", "kind_of_order_is_decided_in_this_method": true, "net_moment_μB_per_formula_unit": 10.0, "magnetisation_T": 0.98, "site_moments_μB": {"Mn": 3.41, "Am": 5.41}, "with_spin_orbit": {"sizes_of_spin_moments_μB": {"Mn": 3.43, "Am": 5.22}, "net_spin_moment_μB_per_formula_unit": 9.85}, "without_it_on_the_same_k_points": {"sizes_of_spin_moments_μB": {"Mn": 3.41, "Am": 5.41}, "net_spin_moment_μB_per_formula_unit": 10.0}, "list_of_orders": [{"order": "parallel spins", "energy_meV_per_magnetic_atom": 0}, {"order": "spins opposed in all of the Am–Mn pairs at 3.87 Å and none at 3.92 Å", "energy_meV_per_magnetic_atom": 8.1}, {"order": "spins opposed in none of the Am–Mn pairs at 3.87 Å and half at 3.92 Å", "energy_meV_per_magnetic_atom": 12.5}, {"order": "spins opposed in half of the Am–Mn pairs at 3.87 Å and half at 3.92 Å", "energy_meV_per_magnetic_atom": 13.7}, {"order": "Am opposed to Mn (spins opposed in all of the Am–Mn pairs at 3.87 Å and all at 3.92 Å)", "energy_meV_per_magnetic_atom": 25}]}, "structure": {"cell": {"a": 5.333, "b": 8.778, "c": 10.124, "beta": 91.07}, "sites": [["Mn", "4e", 0, 0.3341, 0.25], ["Am", "4a", 0, 0, 0], ["Te", "4e", 0, 0.6701, 0.25], ["O", "8f", 0.1291, 0.4978, 0.856], ["O", "8f", 0.1579, 0.1849, 0.8643], ["O", "8f", 0.1926, 0.1811, 0.35]], "relaxed_in": "r²SCAN+U (U = 1.7 eV on Mn)", "starting_structure": "a guess, made by putting other elements into another crystal's structure, with its cell estimated from like compounds, by learned potentials and a fit to DFT's volumes"}, "ground_state": {"method": "r²SCAN+U", "program": "dft", "energy_above_hull_meV_per_atom": 0}, "notes_on_the_results": {"notes": ["By their coarse meshes of k-points, the list's energies can be several meV off.", "The crystal's relaxation began in space group P-31c with 18 atoms in the primitive cell, and didn't keep that symmetry.", "This is the lowest state found from 11 collinear starts. The list's distances and energies, per Mn or Am atom, are from rougher runs with fewer k-points, on the structure relaxed from parallel spins. With the two compared states relaxed and with the full k-points, the best other state lies 7.5 meV per Mn or Am atom higher. The list leaves out further states, from +13.8 up.", "The electrons with a U may settle in several states, and this is the lowest that a search found in this cell. The orbitals with a U have less symmetry than the starting structure, and the atoms were free to follow."]}}